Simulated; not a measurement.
{"formula": "Ca2LaPaN4", "space_group": "P2/m", "property": "Bader charges", "method": {"name": "r²SCAN, with Bader's analysis of the density", "program": "our DFT code", "known_error": "In our tests on over 100 crystals, our DFT code's and VASP's mean charges of an element differed by 0.01 e in the median, and by about 0.3 e at most, in perchlorates, where our DFT code's match a calculation with all the electrons."}, "notes": ["A Bader charge is not an oxidation state: in a salt it's usually smaller, and in an alloy it also counts how the atoms share the space.", "Our own script averages the atoms' charges, and gives any maximum of the density on a bond between two like atoms of a non-metal or metalloid to those atoms.", "The values leave out spin–orbit coupling.", "The remaining notes are on the crystal's structure and ground state.", "Few compounds of Pa have been made, so a missing competing phase is likelier than usual.", "The gap in r²SCAN is typically 20 to 30% too narrow, by our tests.", "With spin–orbit coupling a gap in r²SCAN is usually too narrow, so it needn't be nearer the real one than the gap without."], "values": {"mean_charges_e": {"Ca": 1.47, "La": 1.81, "Pa": 2.46, "N": -1.8}, "mean_basin_volumes_Å3": {"Ca": 13.0, "La": 18.9, "Pa": 17.1, "N": 17.1}}, "structure": {"cell": {"a": 6.102, "b": 3.615, "c": 6.298, "beta": 110.22}, "sites": [["Ca", "1a", 0, 0, 0], ["Ca", "1f", 0, 0.5, 0.5], ["La", "1e", 0.5, 0.5, 0], ["Pa", "1g", 0.5, 0, 0.5], ["N", "2m", 0.2819, 0, 0.7235], ["N", "2n", 0.2745, 0.5, 0.274]], "relaxed_in": "r²SCAN", "starting_structure": "a calculated one from the Alexandria database"}, "ground_state": {"method": "r²SCAN", "program": "our DFT code", "energy_above_hull_meV_per_atom": 53, "magnetic_order": "none"}, "run_times": {"this_property": ["Our DFT code, r²SCAN single point with Bader charges (8 atoms, 300 k-points): 85 s on 4 vCPUs (Intel Xeon)."]}}